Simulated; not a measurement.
{"formula": "LaIrSi", "space_group": "P2_13", "property": "electron–phonon coupling and superconductivity", "method": {"name": "Harmonic phonons and their coupling to the electrons by linear response in PBEsol, with spin–orbit coupling, and then the isotropic Eliashberg equations, with an assumed μ* of 0.13, the conventional value (arXiv:cond-mat/9604124), which we take at the phonons' root mean square energy", "program": "dft", "known_error": "In our tests on 11 heavy superconductors it gave 0.4 to 3.4 times the measured transition temperatures, and typically 0.8 times."}, "notes": ["The mesh of phonons stands for a supercell 11 Å wide. The electrons' smearing of 0.4 eV, with which the phonons were calculated, can hide a weak charge-density wave. For the sums over the Fermi surface, the phonons and their coupling were interpolated onto a much denser mesh.", "A transition temperature of zero means that none was found down to 0.1 K.", "Our own script gets the gap at 0 K, which is Δ and not 2Δ, from the isotropic transition by Mitrović's fit, the coherence length from that gap, and the penetration depth from λ and the plasma energy, as means over directions for a crystal without defects.", "It's in PBEsol since we don't run r²SCAN's linear response with spin–orbit coupling."], "caution": "Some of these results are doubtful; see the notes after them.", "structure": {"cell": {"a": 6.413}, "sites": [["La", "4a", 0.1114, 0.1114, 0.1114], ["Ir", "4a", 0.8245, 0.8245, 0.8245], ["Si", "4a", 0.4068, 0.4068, 0.4068]], "relaxed_in": "r²SCAN", "starting_structure": "a measured one from the Crystallography Open Database"}, "values": {"electron_phonon_coupling_lambda": 0.38, "lambda_by_the_element_that_moves": {"La": 0.13, "Ir": 0.16, "Si": 0.09}, "three_lowest_branches_share_of_lambda_percent": 23, "most_strongly_coupled_share_of_the_zone_that_gives_half_of_lambda_percent": 41, "superconducting_temperature_K": 0.13, "superconducting_temperature_at_other_mu_star_K": {"0.10": 0.32, "0.16": 0}, "superconducting_temperature_anisotropic_K": 0.12, "superconducting_temperature_by_mcmillans_formula_K": 0.15, "superconducting_temperature_by_allen_and_dynes_formula_K": 0.15, "superconducting_gap_meV": 0.019, "london_penetration_depth_nm": 110, "coherence_length_nm": 2600, "sommerfeld_coefficient_with_phonon_enhancement_mJ_per_K2_per_mol_of_formula_units": 3.5, "states_of_both_spins_at_fermi_level_per_eV_per_atom": 0.35, "plasma_energy_eV": 2.2, "root_mean_square_fermi_speed_1e6_m_per_s": 0.33, "coupling_weighted_logarithmic_mean_phonon_energy_meV": 10, "coupling_weighted_root_mean_square_phonon_energy_meV": 18, "lambda_times_mean_square_phonon_energy_meV2": 120, "phonon_energy_below_which_half_of_lambda_lies_meV": 9.3, "highest_phonon_energy_meV": 52}, "measured": ["The measured Sommerfeld coefficient is 2.8 mJ/K² per mole of formula units, at a low temperature, from the heat capacity, on a polycrystal (Kneidinger et al., arXiv:1906.00832, 2019).", "A measured coefficient includes the enhancement of the electrons' mass by phonons and by spin fluctuations.", "Measured: Sommerfeld coefficient 0.933 mJ/(K² mol of atoms) (at a low temperature, from the heat capacity, on a polycrystal).", "Measured: superconducting temperature 2.3 K (LaIrSi (ZrOS) type)."], "ground_state": {"method": "r²SCAN", "program": "dft", "energy_above_hull_meV_per_atom": 0, "magnetic_order": "none"}, "notes_on_the_results": {"notes": ["The values aren't for the structure given, but for the one to which it relaxes again in PBEsol without spin–orbit coupling, where its volume is 2.4% smaller.", "The anisotropic transition temperature is from equations that let the gap vary over the Fermi surface, and follow the density of states away from the Fermi level. At a quarter of that temperature, the middle 90% of the states at the Fermi level have gaps of 0.016 to 0.020 meV, a spread of 18% of their mean. With a transition under 1 K, that spread is unsure, and isn't among the values.", "With an eighth of the points on the mesh for the Fermi surface, λ comes out within 1%, and the transition within 0.1 K. The density of states on the mesh for the Fermi surface is 4% below the converged one, so λ is probably about as much too low. The figure that is given for the states at the Fermi level is the converged one, and not the mesh's. The phonons' own mesh wasn't refined. At q = (0.5, 0, 0) and q = (0.5, 0.5, 0.5) in the reciprocal axes of the cell that is given, where a distortion would double the primitive cell, the phonons are merely interpolated, so an instability there could be missed.", "The remaining notes are on the crystal's structure and ground state.", "Learned potentials relaxed some other structures of this formula and put them higher, and DFT didn't calculate them, so one may still be lower."]}, "run_times": {"this_property": ["PBEsol single point, 2 runs (12 atoms): 4 s (32 k-points) and 21 s (432 k-points) on 4 vCPUs (AMD EPYC).", "PBEsol relaxation (12 atoms, 128 k-points, 6 steps): 12 s on 4 vCPUs (AMD EPYC).", "PBEsol+SOC DFPT electron–phonon coupling with its ground state, Boltzmann resistivity and Eliashberg equations (12 atoms, 108 k-points, 4-point q-mesh, 2,048-point fine k- and q-mesh): 50 min on 60 vCPUs (AMD EPYC).", "Together these used 50 vCPU-hours."]}}